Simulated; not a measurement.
{"property": "adsorption energy beyond DFT", "adsorbate": "F", "adsorbate_name": "fluorine atom", "adsorbate_formula": "F", "surface": "bare Ir(111)", "series": ["Adsorption of single atoms on bare Ir(111), changing the element", "Adsorption of the radicals CH3, NH2, OH and F on bare Ir(111), changing the element", "Adsorption of F on the close-packed faces of bare metals, changing the metal"], "definition": "The energy of the slab with one adsorbate, less those of the relaxed clean slab and the free adsorbate, so that a negative one means binding. It has no zero-point, thermal or spin–orbit term.", "slab": "The slab was cut from the bulk crystal, with 4 atomic layers. The lowest 2 are held at the bulk's places. Its cell has 64 Ir, and one adsorbate on one side, which is 0.98 per nm².", "structures": "A value beyond DFT is from single points on r²SCAN+rVV10's lattice and structures, and not at its own minimum. The structure with the adsorbate is the lowest found in which it stays whole, from poses that learned potentials proposed. It is bonded to 1 Ir of the surface.", "methods": {"RPA": "Exact exchange and the RPA's correlation on PBEsol's orbitals, with PAW, cutoffs of 570 eV for the orbitals and 200 eV for the response, and the DFT code's own corrections for that cutoff and for the mesh. It takes the whole slab, without spin, in a cell 22 Å high, with a shifted 2×2 mesh, and the free adsorbate in a box, spin-polarised, with 1 unpaired electron. The slab has Fermi–Dirac smearing of 0.1 eV.", "the functionals": "Plane-wave PAW DFT, with a dipole correction and Gaussian smearing of 0.2 eV, extrapolated to none. r²SCAN+rVV10 relaxed the slabs at a cutoff of 570 eV with a shifted 2×2 mesh, and their energies are single points with a shifted 3×3 mesh. rev-vdW-DF2, vdW-DF2 and RPBE each relaxed the lowest structure and its references again, with no search of its own (so a looser form may be lower in it) and with the slab scaled to its own lattice, at 510 eV (570 for vdW-DF2). The free adsorbate is in a box, at Γ with 0.01 eV of smearing. The DFT code's cutoffs are the middle of a smooth edge, and its single points have its search for lower electronic states. The slab's runs have no spin, and that with the adsorbate was tested for a magnetic state."}, "known_errors": {"beyond DFT": "This sort of face and adsorbate is unchecked against measurements. Against 14 measured energies of H, O, I, CH₃, CO and NO on late transition metals, RPA erred by 0.12 eV (6%) on average, which met our marks; r²SCAN+rVV10 erred by 0.54 eV (27%) in the same cases. In tests of convergence alone, a finer mesh or a higher response cutoff moved the RPA by 0.01 eV (1%) on average.", "the functionals": "Against 21 measured energies of atoms, CH₃, CO and NO on late transition metals, most at a higher coverage than ours, r²SCAN+rVV10 failed our check. It missed them by 0.55 eV on average (23% of their mean), always binding too strongly, and changes between like cases by 0.14 eV (38%). The other methods' errors in the energies were 20% in rev-vdW-DF2, 8% in vdW-DF2 and 8% in RPBE. For CO and NO alone r²SCAN+rVV10's error was 51%, and it put CO on another site on 4 of 5 metals where it is measured on top. None of those adsorbates had F. Against the RPA on its own structures, on Cu, Ru, Mo and TiN, r²SCAN+rVV10 bound molecules more strongly by 0.42 eV on average (44%, in 38 cases), and atoms and radicals by 0.45 eV (12%, in 17). rev-vdW-DF2 did so by 21% and 13%. In 70 random cases, two searches that were at least as thorough as this one differed by over 0.05 eV in five (by up to 1.2 eV, or about 50%), and in a sixth only one of them found a minimum with the molecule whole. So a lower structure is missed in a few per cent or more. In 25 cases, 1.3 to 2 times the area moved the energy by 0.02 eV on average (1%), and 0.19 at most. On ten metallic faces two more held layers moved CO's and O's energies by 0.06 eV on average (2%), and by 0.13 at most. "}, "adsorption_energy_eV": {"RPA": -2.65, "r²SCAN+rVV10": -3.44, "rev-vdW-DF2": -3.6, "vdW-DF2": -3.41, "RPBE": -3.18}, "agreement": "All the methods agree on the sign.", "structure": {"about": "In Å, from the slab's nearest atom, with z along the outward normal.", "cell_ang": [[10.844, 0.0, 0.0], [-5.422, 9.391, 0.0], [0.0, 0.0, 24.0]], "adsorbate": ["F -0.02 0.01 1.94"], "nearest_atoms_of_the_slab": ["Ir 0.00 0.00 0.00", "Ir -1.37 2.38 -0.06", "Ir -2.74 0.00 -0.06", "Ir 1.36 2.37 -0.07", "Ir -1.37 -2.36 -0.07", "Ir 2.74 0.00 -0.06", "Ir 1.37 -2.37 -0.06", "Ir -1.35 0.78 -2.20", "Ir 1.34 0.78 -2.20", "Ir 0.00 -1.55 -2.20"]}, "run_times": ["the RPA on PBEsol's orbitals, in the DFT code, 2 runs (64 to 65 atoms): 176 to 178 s each on one H200.", "the RPA on PBEsol's orbitals, in the DFT code (1 atoms): 12 s on one H100."]}